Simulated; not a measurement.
{"material": "amorphous TiO₂", "defect": "Br in place of O", "method": "These results are calculated by density functional theory, in the hybrid HSE06 unless a key names another functional. The film is modelled by 6 periodic cells, with no surface, which were chosen from 8 for a low energy and a wide gap. First the learned potential PET-MAD-S 1.6 quenched them from the melt at about 50 K/ps, with springs to keep hot anions from pairing. r²SCAN then aged each by keeping whichever of over 100 local disturbances lowered it, and r²SCAN+rVV10 relaxed it to zero stress. Plain r²SCAN then relaxed its atoms once more. Each site is a random O atom of a cell. The film only relaxes about the defect, and isn't melted or annealed with it, so an impurity that was there during growth may be bonded otherwise. Our plane-wave PAW DFT code relaxed each charge at fixed volume and spin, first in r²SCAN (500 eV) from distorted starts and from the neighbouring charges' structures, and then in HSE06 (450 eV) from the best of those, at Γ. Spin–orbit coupling and zero-point motion are left out. Charged cells have Kumagai and Oba's correction, and vertical levels that of Gake et al., both in our own code, with the film's dielectric constants from perturbation theory in r²SCAN, at Γ in one to three of its cells.", "known_error": "In our tests, mostly on vacancies, H and main-group guests in oxides and nitrides, a site's thermodynamic level in HSE06 moved by 0.05 eV in VASP at the same structures (root mean square), by 0.2 in a cell four times as large, and by 0.2 with 60% more starts, which moved a mean of six sites by 0.1. Most hardly moved, and a few by 1 eV or more. Those starts moved HSE06's vertical levels by 0.4 eV, and formation energies in both HSE06 and r²SCAN by 0.2, apart from two sites in Si₃N₄. Where we compared them, HSE06's gaps of such cells lay from about 1.5 eV under measured ones (SiO₂ and AlN) to about 1 over (Nb₂O₅), so whether a level near an edge is in a real film's gap isn't settled.", "check_against_measurements": "In HSE06, eleven vertical levels in amorphous oxides were 0.9 eV from measured absorption, photoemission and detrapping energies (root mean square), which misses our bar of 0.6, though an absorption also has the attraction that these leave out. The error in a change was 1.2 eV, against 2.1 for predicting none. HSE06's thermodynamic levels in two silicate glasses failed against redox potentials in melts: under 80% of pairs were in order, and changes were worse than predicting none. A melt compensates each charge and these cells don't, and the errors follow the defect's charge, by about 1 eV for each unit.", "definitions": "A level is the Fermi level at which two relaxed charges are equal in energy, whatever barrier lies between them. A vertical level keeps the atoms of its first charge, and has no attraction between electron and hole. Each method's edges are its own highest filled and lowest empty levels of the same cell with nothing added. They can be tail states, and they and the film's own traps can lie on the miscoordinated atoms that a fast quench leaves. U is the level at which a charge gains an electron less that at which it loses one. It is given only at sites where every carrier is on or beside the defect, so its mean needn't be the difference of the mean levels. A carrier counts as spread if under about half of it lies in a sphere of 15 atoms' volume. So small a cell can't hold a shallow, hydrogen-like state. A state with no unpaired electron is spin-restricted. Each method has its own state of each charge, which is the lowest that it found, except that one with a spread carrier has to be 0.7 eV lower to count, and one with a carrier trapped elsewhere 0.5 eV. Charges that weren't tried can be lower, as the film itself can trap further carriers. A bond is any contact within 0.45 Å of the covalent radii's sum that no third atom bridges at over 80°. Formation energies have the Fermi level at the method's own valence edge, and exchange atoms with solid Br₂ and O₂ molecules. They leave out what the glass itself gained, where undoing the defect shows a gain. An atom's spin or share is that in its Voronoi cell.", "charges_tried": ["+1", "0", "−1"], "site": "4 of 6", "place_angstrom": [2.67, 10.22, 6.71], "bonds_of_the_O_that_was_there_in_r2scan": "Ti at 1.86, Ti at 1.96, Ti at 2.10 Å", "the_host_cells_atoms_by_number_of_bonds_in_r2scan": {"O": {"2": 16, "3": 46, "4": 10}, "Ti": {"4": 2, "5": 7, "6": 22, "7": 5}}, "structure_before_relaxing_made_from_the_r2scan_host": {"lattice_angstrom": [[10.589, 0.21, 0.247], [0.209, 10.843, 0.093], [0.248, 0.098, 10.787]], "positions_angstrom": {"O1": [4.36, 4.48, 0.69], "O2": [4.4, 3.55, 3.91], "O3": [6.6, 5.68, 9.8], "O4": [8.26, 1.69, 6.59], "O5": [0.23, 1.23, 9.55], "O6": [7.53, 3.65, 0.26], "O7": [5.27, 7.75, 9.95], "O8": [6.3, 8.4, 4.4], "O9": [2.71, 1.0, 9.96], "O10": [9.65, 1.86, 1.42], "O11": [5.15, 6.38, 3.42], "O12": [9.17, 4.1, 5.79], "O13": [9.73, 1.47, 4.36], "O14": [2.16, 7.64, 7.29], "O15": [6.7, 1.44, 4.33], "O16": [5.92, 8.26, 1.43], "O17": [1.65, 4.91, 0.65], "O18": [1.21, 3.0, 5.16], "O19": [9.97, 8.36, 7.82], "O20": [5.02, 11.01, 8.32], "O21": [1.53, 2.36, 2.55], "O22": [9.52, 4.67, 0.93], "O23": [6.15, 6.33, 6.13], "O24": [5.36, 10.74, 5.59], "O25": [3.48, 8.51, 4.7], "O26": [8.58, 3.46, 3.26], "O27": [1.55, 10.95, 1.4], "O28": [8.72, 2.81, 9.04], "O29": [8.7, 8.13, 2.75], "O30": [2.65, 4.91, 3.05], "O31": [4.94, 8.17, 7.07], "O32": [1.84, 6.01, 9.26], "O33": [10.25, 10.26, 3.14], "O34": [4.23, 5.68, 8.46], "O35": [10.91, 2.48, 7.53], "O36": [5.1, 2.55, 6.89], "O37": [10.17, 9.68, 0.49], "O38": [9.34, 7.13, 9.93], "O39": [0.26, 6.91, 0.8], "O40": [6.67, 3.71, 5.25], "O41": [6.74, 1.2, 0.63], "O42": [2.88, 9.31, 10.65], "O43": [2.73, 1.71, 7.47], "O44": [11.11, 8.79, 5.41], "O45": [5.82, 2.89, 9.52], "O46": [7.45, 5.16, 7.65], "O47": [3.3, 1.69, 4.91], "O48": [8.9, 10.67, 8.82], "O49": [8.42, 9.99, 5.31], "O50": [7.3, 6.3, 1.31], "O51": [4.2, 1.84, 1.37], "O52": [4.95, 10.31, 0.23], "O53": [0.58, 3.67, 9.79], "O54": [10.02, 5.3, 8.28], "O55": [1.89, 4.13, 7.5], "O56": [6.98, 10.3, 2.7], "O57": [10.8, 6.26, 3.55], "O58": [3.26, 3.32, 9.47], "O59": [7.68, 5.84, 3.73], "O60": [0.97, 5.72, 5.89], "O61": [1.43, 8.18, 2.59], "O62": [10.82, 11.07, 6.74], "O63": [1.62, 10.93, 4.31], "O64": [6.15, 3.85, 2.23], "O65": [8.93, 6.74, 6.02], "O66": [0.88, 9.55, 8.85], "O67": [3.35, 6.85, 1.35], "O68": [7.35, 7.69, 8.48], "O69": [3.64, 5.91, 5.79], "O70": [7.95, 9.17, 10.67], "O71": [3.68, 9.83, 2.31], "Ti72": [6.67, 10.25, 0.93], "Ti73": [4.72, 7.19, 5.14], "Ti74": [4.5, 4.93, 2.55], "Ti75": [3.33, 4.97, 10.17], "Ti76": [9.33, 1.34, 7.91], "Ti77": [10.54, 7.0, 5.12], "Ti78": [0.19, 1.1, 2.45], "Ti79": [3.29, 0.39, 0.86], "Ti80": [7.06, 7.41, 10.6], "Ti81": [7.59, 5.26, 5.56], "Ti82": [10.26, 8.7, 2.05], "Ti83": [9.67, 3.01, 10.75], "Ti84": [5.87, 6.61, 8.03], "Ti85": [2.47, 3.14, 3.86], "Ti86": [4.48, 9.92, 6.96], "Ti87": [1.69, 1.22, 5.97], "Ti88": [2.62, 5.83, 7.33], "Ti89": [1.63, 6.22, 1.99], "Ti90": [8.24, 2.57, 4.84], "Ti91": [4.11, 8.37, 0.59], "Ti92": [1.15, 9.03, 7.07], "Ti93": [7.24, 4.03, 9.18], "Ti94": [2.43, 9.41, 3.56], "Ti95": [5.74, 2.72, 0.76], "Ti96": [8.95, 6.79, 8.0], "Ti97": [1.48, 10.5, 10.35], "Ti98": [6.82, 10.24, 4.49], "Ti99": [10.8, 4.31, 6.84], "Ti100": [9.6, 9.2, 9.55], "Ti101": [10.9, 5.87, 10.48], "Ti102": [1.59, 2.42, 8.87], "Ti103": [5.2, 2.29, 5.07], "Ti104": [4.44, 1.93, 8.4], "Ti105": [7.01, 7.44, 2.92], "Ti106": [10.11, 10.49, 5.02], "Ti107": [7.96, 4.62, 2.05], "Br108": [2.67, 10.22, 6.71]}}, "gap_in_hse06_ev": 4.23, "gap_in_r2scan_ev": 2.96, "levels": [{"charges": "+1/0", "above_valence_edge_in_hse06_ev": 3.36, "below_conduction_edge_in_hse06_ev": 0.87, "above_valence_edge_in_r2scan_ev": 2.79, "notes_on_hse06": ["Here the spin changes on the atoms beside the Br, and hardly on the Br itself."]}, {"charges": "0/−1", "above_valence_edge_in_hse06_ev": 3.37, "below_conduction_edge_in_hse06_ev": 0.86, "above_valence_edge_in_r2scan_ev": 2.8, "notes_on_hse06": ["Here a carrier lies mainly on the film's atoms beyond the defect's first neighbours at charge −1, in a trap that the film has anyway or that the defect made."]}], "vertical_levels": [{"from_charge": "0", "to_charge": "+1", "above_valence_edge_in_hse06_ev": 2.44, "below_conduction_edge_in_hse06_ev": 1.79}], "states_in_hse06": [{"charge": "+1", "unpaired_electrons": 0, "lowest_of_the_charges_tried_at_fermi_levels": "below 3.36 eV", "formation_energy_in_r2scan_ev": 1.26, "correction_included_in_hse06_ev": 0.16, "bonds_of_the_added_Br": "Ti at 2.66, Ti at 2.80, Ti at 2.80, Ti at 2.82 Å", "unpaired_electrons_tried_in_either_method": [0], "starts": {"HSE06": 1, "r²SCAN": 6}, "largest_force_ev_per_angstrom": 0.029, "relaxed_positions_of_atoms_that_moved_over_0.15_angstrom": {"O2": [4.52, 3.61, 3.98], "O4": [8.79, 1.4, 6.25], "O5": [0.54, 1.3, 9.12], "O7": [5.09, 7.85, 10.13], "O9": [3.19, 0.91, 10.01], "O10": [9.72, 1.93, 1.15], "O12": [9.28, 4.05, 5.53], "O13": [9.88, 1.5, 4.02], "O14": [1.73, 7.42, 7.22], "O15": [6.58, 1.2, 4.47], "O16": [5.81, 8.22, 1.54], "O18": [1.52, 2.96, 4.86], "O19": [9.61, 8.52, 7.77], "O20": [5.57, 10.98, 8.79], "O21": [1.85, 1.73, 2.37], "O23": [6.12, 6.06, 6.02], "O24": [6.36, 10.04, 6.44], "O26": [8.46, 3.37, 3.08], "O27": [1.35, 10.93, 0.79], "O28": [8.73, 2.88, 8.9], "O29": [8.97, 7.95, 3.07], "O30": [2.68, 4.63, 2.92], "O31": [4.93, 7.85, 7.12], "O33": [10.75, 10.22, 3.14], "O35": [11.04, 2.63, 7.19], "O36": [5.28, 2.32, 7.0], "O37": [9.6, 9.51, 0.65], "O38": [9.45, 7.04, 9.75], "O40": [6.87, 3.59, 5.27], "O41": [6.63, 1.17, 0.89], "O42": [2.86, 9.11, 10.53], "O43": [2.86, 1.83, 7.48], "O44": [11.06, 8.94, 5.46], "O47": [3.58, 1.58, 4.91], "O48": [8.97, 10.89, 8.91], "O49": [8.7, 9.92, 5.06], "O51": [4.18, 2.01, 1.6], "O52": [4.79, 10.35, 0.82], "O53": [0.44, 3.89, 9.54], "O54": [10.16, 5.44, 7.75], "O55": [1.94, 4.3, 7.26], "O56": [7.19, 9.87, 2.76], "O57": [10.59, 5.77, 3.3], "O60": [0.91, 5.79, 5.32], "O61": [1.15, 7.7, 3.09], "O62": [11.03, 11.02, 6.98], "O63": [1.74, 10.9, 4.68], "O65": [8.92, 6.76, 5.85], "O66": [0.67, 9.37, 9.02], "O67": [3.21, 6.88, 1.6], "O68": [7.08, 7.83, 8.39], "O70": [7.57, 9.2, 10.49], "O71": [3.01, 9.74, 2.32], "Ti72": [6.59, 10.2, 1.08], "Ti76": [9.57, 1.39, 7.89], "Ti77": [10.39, 7.04, 4.59], "Ti78": [0.19, 0.94, 2.11], "Ti79": [3.07, 0.57, 1.09], "Ti80": [6.78, 7.44, 10.61], "Ti81": [7.69, 5.34, 5.45], "Ti83": [9.66, 3.22, 10.64], "Ti84": [5.9, 6.38, 7.89], "Ti85": [2.81, 2.84, 3.6], "Ti86": [5.83, 9.33, 7.89], "Ti87": [1.94, 1.36, 5.92], "Ti88": [2.74, 5.92, 7.35], "Ti89": [1.51, 5.97, 2.08], "Ti90": [8.4, 2.6, 4.71], "Ti91": [3.87, 8.41, 0.88], "Ti92": [0.75, 8.83, 7.13], "Ti94": [2.11, 9.24, 3.83], "Ti97": [1.91, 10.5, 9.87], "Ti98": [7.04, 10.13, 4.66], "Ti99": [10.97, 4.47, 6.35], "Ti100": [9.4, 9.3, 9.64], "Ti101": [10.98, 6.0, 10.5], "Ti102": [1.58, 2.75, 8.54], "Ti103": [5.38, 2.39, 5.2], "Ti104": [4.56, 1.71, 8.57], "Ti105": [7.01, 7.6, 2.92], "Ti106": [10.27, 10.82, 5.22], "Br108": [3.14, 9.96, 7.42]}}, {"charge": "0", "unpaired_electrons": 1, "carriers": "on or beside the defect", "lowest_of_the_charges_tried_at_fermi_levels": "above 3.36 eV and below 3.37 eV", "formation_energy_in_r2scan_ev": 4.05, "bonds_of_the_added_Br": "Ti at 2.65, Ti at 2.74, Ti at 2.79, Ti at 2.82 Å", "atoms_with_most_spin": [{"atom": "Ti87", "spin": 0.83, "from_the_added_atom_angstrom": 2.7, "bonds": "O at 1.93, O at 2.00, O at 2.06, O at 2.06, O at 2.21, O at 2.32, Br at 2.74 Å"}], "unpaired_electrons_tried_in_either_method": [1], "starts": {"HSE06": 1, "r²SCAN": 6}, "largest_force_ev_per_angstrom": 0.019, "relaxed_positions_of_atoms_that_moved_over_0.15_angstrom": {"O2": [4.51, 3.65, 4.02], "O4": [8.75, 1.45, 6.28], "O5": [0.56, 1.25, 9.12], "O7": [5.09, 7.82, 10.14], "O9": [3.18, 0.91, 10.05], "O10": [9.72, 1.91, 1.15], "O12": [9.29, 4.05, 5.52], "O13": [9.86, 1.47, 4.02], "O14": [1.73, 7.4, 7.22], "O15": [6.63, 1.23, 4.47], "O16": [5.82, 8.22, 1.55], "O18": [1.52, 2.99, 4.86], "O19": [9.6, 8.49, 7.78], "O20": [5.53, 10.98, 8.76], "O21": [1.84, 1.71, 2.37], "O23": [6.13, 6.07, 6.04], "O24": [6.33, 10.05, 6.43], "O26": [8.47, 3.36, 3.07], "O27": [1.34, 10.88, 0.8], "O29": [8.94, 7.93, 3.06], "O30": [2.68, 4.62, 2.92], "O31": [4.92, 7.85, 7.13], "O33": [10.72, 10.18, 3.13], "O35": [10.99, 2.65, 7.24], "O36": [5.32, 2.35, 7.0], "O37": [9.59, 9.49, 0.65], "O38": [9.44, 6.98, 9.76], "O40": [6.88, 3.6, 5.26], "O41": [6.62, 1.18, 0.87], "O42": [2.87, 9.08, 10.52], "O43": [2.91, 1.84, 7.55], "O47": [3.66, 1.55, 4.83], "O48": [8.96, 10.88, 8.92], "O49": [8.69, 9.92, 5.08], "O51": [4.18, 2.0, 1.62], "O52": [4.79, 10.33, 0.83], "O53": [0.43, 3.86, 9.56], "O54": [10.18, 5.42, 7.74], "O55": [1.95, 4.29, 7.25], "O56": [7.18, 9.91, 2.76], "O57": [10.58, 5.75, 3.3], "O60": [0.91, 5.79, 5.32], "O61": [1.14, 7.67, 3.07], "O62": [10.97, 10.97, 6.95], "O63": [1.72, 10.81, 4.63], "O65": [8.93, 6.75, 5.85], "O66": [0.66, 9.35, 9.02], "O67": [3.22, 6.85, 1.6], "O68": [7.06, 7.84, 8.39], "O70": [7.56, 9.2, 10.49], "O71": [3.02, 9.7, 2.31], "Ti72": [6.58, 10.22, 1.08], "Ti76": [9.56, 1.4, 7.88], "Ti77": [10.39, 7.02, 4.61], "Ti78": [0.18, 0.92, 2.11], "Ti79": [3.06, 0.56, 1.1], "Ti80": [6.77, 7.44, 10.62], "Ti81": [7.7, 5.32, 5.46], "Ti83": [9.65, 3.22, 10.66], "Ti84": [5.9, 6.39, 7.91], "Ti85": [2.82, 2.81, 3.64], "Ti86": [5.82, 9.35, 7.88], "Ti87": [1.93, 1.26, 5.91], "Ti89": [1.5, 5.94, 2.09], "Ti90": [8.38, 2.58, 4.72], "Ti91": [3.86, 8.39, 0.89], "Ti92": [0.73, 8.8, 7.13], "Ti94": [2.11, 9.18, 3.81], "Ti96": [9.0, 6.66, 7.92], "Ti97": [1.9, 10.49, 9.88], "Ti98": [7.05, 10.14, 4.65], "Ti99": [11.0, 4.41, 6.31], "Ti100": [9.38, 9.31, 9.62], "Ti102": [1.58, 2.71, 8.52], "Ti103": [5.36, 2.39, 5.19], "Ti104": [4.55, 1.74, 8.55], "Ti106": [10.29, 10.78, 5.19], "Br108": [3.1, 9.96, 7.42]}}, {"charge": "−1", "unpaired_electrons": 2, "carriers": "some trapped elsewhere in the film", "lowest_of_the_charges_tried_at_fermi_levels": "above 3.37 eV", "formation_energy_in_r2scan_ev": 6.85, "correction_included_in_hse06_ev": -0.09, "bonds_of_the_added_Br": "Ti at 2.66, Ti at 2.73, Ti at 2.78, Ti at 2.80 Å", "atoms_with_most_spin": [{"atom": "Ti87", "spin": 0.82, "from_the_added_atom_angstrom": 2.7, "bonds": "O at 1.94, O at 1.99, O at 2.06, O at 2.07, O at 2.20, O at 2.29, Br at 2.73 Å"}, {"atom": "Ti93", "spin": 0.82, "from_the_added_atom_angstrom": 6.7, "bonds": "O at 1.95, O at 1.97, O at 1.99, O at 2.02, O at 2.03 Å"}], "other_minima": [{"uncorrected_energy_over_this_in_hse06_ev": 0.61, "unpaired_electrons": 2, "carriers": "on or beside the defect"}, {"uncorrected_energy_over_this_in_hse06_ev": 0.8, "unpaired_electrons": 2, "carriers": "on or beside the defect"}, {"uncorrected_energy_over_this_in_hse06_ev": 0.96, "unpaired_electrons": 0}], "unpaired_electrons_tried_in_either_method": [0, 2], "starts": {"HSE06": 4, "r²SCAN": 14}, "largest_force_ev_per_angstrom": 0.04, "relaxed_positions_of_atoms_that_moved_over_0.15_angstrom": {"O1": [4.35, 4.66, 0.7], "O2": [4.51, 3.66, 4.06], "O4": [8.81, 1.42, 6.25], "O5": [0.59, 1.23, 9.09], "O7": [5.09, 7.87, 10.13], "O9": [3.21, 0.92, 10.05], "O10": [9.74, 1.94, 1.14], "O12": [9.3, 4.07, 5.53], "O13": [9.87, 1.5, 4.0], "O14": [1.75, 7.43, 7.21], "O15": [6.64, 1.24, 4.48], "O16": [5.8, 8.22, 1.55], "O18": [1.54, 3.0, 4.87], "O19": [9.62, 8.52, 7.75], "O20": [5.57, 10.97, 8.78], "O21": [1.85, 1.73, 2.38], "O22": [9.44, 4.78, 0.85], "O23": [6.11, 6.08, 6.02], "O24": [6.32, 10.08, 6.41], "O26": [8.47, 3.39, 3.08], "O27": [1.35, 10.92, 0.79], "O29": [8.95, 7.94, 3.06], "O30": [2.68, 4.62, 2.91], "O31": [4.91, 7.86, 7.12], "O33": [10.72, 10.21, 3.11], "O35": [11.0, 2.67, 7.24], "O36": [5.35, 2.35, 7.03], "O37": [9.61, 9.51, 0.64], "O38": [9.45, 7.05, 9.74], "O40": [6.89, 3.61, 5.28], "O41": [6.65, 1.13, 0.93], "O42": [2.86, 9.09, 10.52], "O43": [2.92, 1.88, 7.56], "O45": [5.73, 2.8, 9.71], "O46": [7.62, 5.29, 7.62], "O47": [3.68, 1.55, 4.85], "O48": [8.98, 10.85, 8.9], "O49": [8.7, 9.93, 5.08], "O51": [4.19, 2.0, 1.64], "O52": [4.79, 10.34, 0.83], "O53": [0.4, 3.86, 9.55], "O54": [10.2, 5.46, 7.74], "O55": [1.95, 4.31, 7.25], "O56": [7.2, 9.87, 2.77], "O57": [10.58, 5.76, 3.3], "O58": [3.11, 3.39, 9.53], "O60": [0.91, 5.8, 5.32], "O61": [1.14, 7.69, 3.07], "O62": [11.02, 10.99, 6.96], "O63": [1.72, 10.85, 4.63], "O65": [8.93, 6.78, 5.83], "O66": [0.67, 9.35, 9.02], "O67": [3.19, 6.89, 1.59], "O68": [7.06, 7.9, 8.36], "O70": [7.59, 9.19, 10.52], "O71": [3.01, 9.73, 2.31], "Ti72": [6.58, 10.18, 1.09], "Ti76": [9.58, 1.4, 7.9], "Ti77": [10.4, 7.04, 4.6], "Ti78": [0.19, 0.93, 2.1], "Ti79": [3.08, 0.59, 1.11], "Ti80": [6.76, 7.45, 10.61], "Ti81": [7.69, 5.34, 5.46], "Ti83": [9.59, 3.23, 10.66], "Ti84": [5.92, 6.41, 7.9], "Ti85": [2.84, 2.81, 3.65], "Ti86": [5.81, 9.36, 7.87], "Ti87": [1.94, 1.28, 5.93], "Ti88": [2.74, 5.92, 7.37], "Ti89": [1.5, 5.95, 2.08], "Ti90": [8.4, 2.61, 4.71], "Ti91": [3.85, 8.42, 0.89], "Ti92": [0.75, 8.83, 7.12], "Ti94": [2.1, 9.21, 3.82], "Ti96": [9.01, 6.69, 7.89], "Ti97": [1.91, 10.51, 9.87], "Ti98": [7.05, 10.15, 4.66], "Ti99": [11.01, 4.43, 6.31], "Ti100": [9.41, 9.28, 9.63], "Ti102": [1.58, 2.73, 8.52], "Ti103": [5.37, 2.39, 5.22], "Ti104": [4.57, 1.73, 8.6], "Ti105": [6.99, 7.59, 2.93], "Ti106": [10.29, 10.83, 5.21], "Br108": [3.13, 9.99, 7.43]}}]}